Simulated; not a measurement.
{"formula": "NbIrSn", "space_group": "F-43m", "property": "refractive index and optical absorption", "method": {"name": "r²SCAN by independent particles, moved to HSE06's gap, without excitons, local fields, phonons or spin–orbit coupling", "program": "dft", "known_error": "In our tests on 54 crystals with direct gaps over 1.2 eV, it missed the refractive index measured below the gap by 3% on average, while Abbe numbers were about a quarter too high, and absorption near the edge was often only half the measured."}, "notes": ["The onsets share the error of HSE06's gap. In our tests on nine compounds of Pd, Pt or Ir without moments, none an oxide, fluoride or chloride, HSE06 missed the measured gap by 0.3 eV on average, either way.", "The remaining notes are on the crystal's structure and ground state.", "In an intermetallic compound, boride, carbide or silicide of a transition metal, the gap in r²SCAN can be too wide as well as too narrow."], "caution": "Some of these results are doubtful; see the notes after them.", "structure": {"cell": {"a": 6.202}, "sites": [["Nb", "4a", 0, 0, 0], ["Ir", "4c", 0.25, 0.25, 0.25], ["Sn", "4b", 0.5, 0.5, 0.5]], "relaxed_in": "r²SCAN", "starting_structure": "a calculated one from the Alexandria database"}, "values": {"refractive_index_at_long_wavelengths": 4.19, "electronic_permittivity": 17.6, "refractive_index_at_589_nm": 5.69, "abbe_number": null, "onset_of_direct_absorption_at_1_per_μm_eV": 1.81, "onset_above_band_gap_eV": 0.52, "onset_of_direct_absorption_at_10_per_μm_eV": 2.12, "direct_absorption_at_589_nm_per_μm": 9.5, "efficiency_of_an_ideal_solar_cell_0.5_μm_thick_by_direct_absorption_percent": 17.4}, "ground_state": {"method": "r²SCAN", "program": "dft", "energy_above_hull_meV_per_atom": 0, "magnetic_order": "none"}, "notes_on_the_results": {"notes": ["Every transition is moved up by 0.45 eV, which makes the least direct gap 1.81 eV, as in HSE06. The band gap in HSE06 is 1.29 eV, and without phonons nothing is absorbed between the two.", "The transition across r²SCAN's least direct gap, at X, is allowed: its Kane energy 2|p|²/m is 3.47 eV, as a mean over polarisations. That is summed over the 2 transitions within about 0.03 eV of the lowest.", "Up to 9 eV, the mean ε₂, smoothed, has peaks of 40 at 2.6 eV and 24 at 5.0 eV.", "Light of 589 nm lies above the direct gap, so the index there is the real part of a complex one, which we haven't tested and which can change fast with the wavelength. The index rises by 2.2751 from 656 to 486 nm, for an Abbe number of 2.1, which doesn't count, since the crystal absorbs at or near those wavelengths.", "Sunlight (AM1.5G) offers 35.9 mA/cm² above the band gap of 1.29 eV, of which a film 500 nm thick on a mirror, with no reflection at its front, absorbs 19.2 by direct transitions. With only the radiative loss of a perfect absorber with that gap, a film's efficiency would be 17.4%. With so indirect a gap a real film also absorbs with a phonon's help, as silicon does, and could be far more efficient.", "Spin–orbit coupling, which is left out, narrows the band gap by 0.05 eV, but hardly changes the least direct one."]}, "run_times": {"this_property": ["HSE06 single point with band energies (3 atoms, 6×6×6 k-mesh, bands at 1 k-point): 12 s on 16 vCPUs (AMD EPYC).", "r²SCAN single point with independent-particle optics, 2 runs (3 atoms, 8×8×8 k-mesh): 5 s (1 k-point for the optics, 16 empty bands) and 11 s (23 empty bands) on 4 vCPUs (AMD EPYC).", "Together these used 4.3 vCPU-minutes."]}}